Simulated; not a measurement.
{"formula": "Cs2Mg2SnTe4", "space_group": "C2/m", "property": "Mössbauer parameters", "of": {"nucleus": "119Sn"}, "method": {"name": "r²SCAN+rVV10", "program": "dft", "known_error": "In our tests its isomer shifts missed 27 measured ones by 0.12 mm/s on average, and its splittings were typically a quarter off, and too large for tin(II)."}, "notes": ["The parameters are for atoms at rest. Velocities are for the γ ray of 23.87 keV. The splitting has the sign of eQVzz, for the excited level's tabulated quadrupole moment Q of −132 mb (Stone, IAEA, INDC(NDS)-0833, 2021).", "The isomer shift is against CaSnO₃ or SnO₂, from the density at the nucleus by a straight line that is fitted to the measured shifts of 27 sites. How well it ranks similar crystals hasn't been tested.", "Spin–orbit coupling is left out, which can move the gradients at and beside Sn and Te. In our tests it moved some heavy elements' by next to nothing, and Bi's in Bi₂Se₃ by over half.", "The remaining notes are on the crystal's structure and ground state.", "The gap in r²SCAN+rVV10 is typically 20 to 30% too narrow, by our tests."], "structure": {"cell": {"a": 17.192, "b": 4.647, "c": 8.923, "beta": 108.39}, "sites": [["Cs", "4i", 0.1273, 0, 0.5418], ["Mg", "4i", 0.3293, 0, 0.0217], ["Sn", "2a", 0, 0, 0], ["Te", "4i", 0.2029, 0, 0.1698], ["Te", "4i", 0.4819, 0, 0.2369]], "relaxed_in": "r²SCAN+rVV10", "starting_structure": "a calculated one from the Alexandria database"}, "values": {"sites": {"Sn": {"isomer_shift_mm_per_s": 3.83, "quadrupole_splitting_mm_per_s": -1.01, "Vzz_1e21_V_per_m2": 12.1, "asymmetry": 0.06, "Vzz_axis": "towards a neighbouring Te"}}}, "ground_state": {"method": "r²SCAN+rVV10", "program": "dft", "energy_above_hull_meV_per_atom": 34, "magnetic_order": "none"}, "notes_on_the_results": {"notes": ["By Löwdin's projections, Sn's valence shell holds 1.95 s and 1.88 p electrons, of which the p orbital along the axis of Vzz holds 0.55 electrons, and the two across it 0.67 each on average. These counts move charge from anions to cations, so they compare only between sites with like neighbours, and to about 0.03 electron. In our tests an imbalance of under 0.2 electron followed the gradient poorly. In a few test crystals an s electron was worth about +3.6 mm/s of shift, and a p electron −0.4."]}, "run_times": {"this_property": ["r²SCAN+rVV10 single point with electric field gradients (9 atoms, 135 k-points): 6 s on 16 vCPUs (AMD EPYC).", "r²SCAN+rVV10 single point (9 atoms, 135 k-points): 18 s on 16 vCPUs (Intel Xeon).", "Together these used 6.4 vCPU-minutes."]}}